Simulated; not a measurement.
{"film": "amorphous In–Zn oxide (In:Zn = 5:1)", "defect": "one added H", "method": "Plane-wave PAW DFT in VASP 6.6.1, with the potentials In_d, Ga_d_GW, Zn, O and H, at 450 eV, in a periodic amorphous cell of about 72 metal atoms, made self-consistent at the one k-point (¼, ¼, ¼). Each run begins with a rough one in PBEsol, which in a charged cell gives a BRMIX warning, as it starts from neutral atoms. Every run is a single point at a structure that r²SCAN relaxed in our DFT code, in a cell that a learned potential had quenched. A defect's structure is a minimum from a search about one site. It needn't be the lowest there, nor its charge the stable one. The cell has one defect for about 100 O, and a uniform background cancels any charge. Its O are matched to the perfect film's by the least movement, which also names any vacant site, and a distance from the defect is from the nearest of that site and its H. r²SCAN and LAK are meta-GGAs, and HSE06 is a screened hybrid. A shift is a core electron's binding energy, as XPS sees it, less its element's mean in the perfect cell. An initial-state shift has no hole, and is that of the depth of r²SCAN's 1s level, for the metals too. A shift with the hole comes from the cost in total energy of taking an electron from one atom's O 1s, In 3d, Ga 2p or Zn 2p shell and out of the cell, while the valence electrons relax, without spin, and the atoms and the other core electrons are held. That cost less the 1s level's depth is set against its mean over eight O, or two atoms of that metal, drawn at random from the perfect cell, and the difference is added to the initial-state shift. A defect's cell is aligned with the perfect one on the levels of the half of the atoms that lie furthest from the defect. The atoms described are any hydroxyl's O, the nearest metal to any H on metal and, where electrons are trapped, the nearby metal or pair of metals whose spheres gain most s electrons in r²SCAN. Beside an H, those must also match the metals that hold the electrons in our DFT code. If that leaves no O or no metal, the most changed one is added, which is that within 4 Å whose 1s level the defect moves most, up or down. In, Ga and Zn count as bonded to O within 2.65, 2.35 and 2.5 Å, and to H within 2.45, 2.2 and 2.25, and H to O within 1.3.", "film's_making": "The film is modelled by 7 cubic, periodic and stoichiometric cells of 174 atoms, with no surface and no hydrogen of their own. A learned potential cooled each from a melt, at 30 K/ps from 1,900 to 700 K, at no pressure. Most compositions were cooled more slowly, but those like this one then tend to crystallise. 1 more of this film's cells was dropped for beginning to crystallise. r²SCAN relaxed the cells to zero pressure, though a cube keeps a shear stress of about 1 GPa, and aged them: it put a vacancy (neutral, and +2) or a proton at each O, or a hydride beside each metal atom, relaxed, undid that and relaxed again, and kept any form that was over 0.04 eV lower with no O–O or metal–metal bond. A wider search can still find lower ones. A sputtered or ALD film isn't made so, and its structure may differ.", "known_errors": "An initial-state shift can have the wrong sign beside a defect: in our first 450 or so defects, r²SCAN's hole added 0.4 to 1.0 eV at a hydroxyl, and took 0.3 to 1.0 eV from a metal with trapped electrons, 0.2 ± 0.1 from a hydride's metal and 0.1 ± 0.2 from an O beside a vacancy. Beside a charged defect that was alone, with no free carriers, the shifts would be roughly 0.2 eV higher for each positive charge and lower for each negative one, which can be 100% of them, and that isn't added. The few drawn atoms leave the zero of the shifts with a hole unsure by about 0.04 eV, or 8% of a shift of 0.5 eV. In five defects' cells, a cutoff of 600 eV or four k-points moved r²SCAN's shifts by at most 0.01 eV, or 2% of their mean size. Between gases, such shifts were within about 5% of those of PySCF with all electrons, though each metal had only two or three gases. No larger cell was tried, and no second code has repeated a film.", "lab_check": "Against hydroxyls' measured O 1s shifts in eight crystalline hydroxides and oxyhydroxides, r²SCAN's were 14% (0.16 eV) off on average, mostly too small, which passes our bar of 25%. LAK's and HSE06's were 12% off. In amorphous InGaZnO₄, ZnGa₂O₄ and ZnAl₂O₄, seven separations of O 1s from a metal's line, less the same in that metal's own oxide, were 92% (0.23 eV) off in r²SCAN, which misses that bar, though the sources themselves scatter by 0.1 to 0.3 eV. The shifts of metal–metal bonds in GaSe and InSe had the right sign and were 33% too small, but are too few for a test. No shift at a vacancy or a hydride was checked.", "series": "XPS shifts: added H atoms in amorphous In–Zn oxide (In:Zn = 5:1)", "cell": {"name": "cell 6, site 100", "atoms_with_no_defect": "In60 Zn12 O102", "side_Å": 13.24, "film's_density_g/cm³": 6.63}, "charge": "−1", "hydrogen_is": "H on metal", "atoms_within_4_Å_of_the_defect_or_described_below,_by_their_numbers_in_this_cell,_xyz_in_Å": "H 174: 0.00 0.00 0.00; In 29: -0.57 -0.85 -1.46; In 59: 1.82 1.24 -0.54; O 169: 1.90 0.64 1.44; In 54: -0.29 1.52 1.98; O 150: 0.15 2.51 0.09; O 126: -2.16 1.03 0.92; O 146: -0.30 -2.61 -0.06; O 160: 1.37 -0.11 -2.26; O 166: -1.23 1.08 -2.28; O 130: -0.53 -0.30 2.91; In 22: -1.90 2.36 -0.75; In 38: -0.62 -2.23 2.10; O 110: -2.73 -1.65 -1.26; O 100: 1.57 -2.35 2.03; In 57: -3.55 -0.57 0.44; Zn 69: 1.58 -3.35 0.41; O 132: -0.67 -2.60 -2.75; In 8: 3.22 -1.07 1.92; O 103: 2.57 -2.68 -1.21; In 14: 0.79 1.56 -3.56", "about_this_form": ["This form came from a search for H on metal, which usually isn't the lowest at this charge: in r²SCAN a hydroxyl beside a metal–metal bond is often lower.", "The film doesn't go back once this defect is undone, so its changes include a lasting rearrangement."], "atoms": [{"line": "O 1s of atom 146", "is": "the most changed O within 4 Å", "neighbours_(and_how_many_O_each_metal_has)": "In at 2.06 Å (5 O), Zn at 2.07 Å (4 O), In at 2.22 Å (6 O), In at 2.26 Å (5 O)", "from_the_defect_Å": 2.63, "in_the_perfect_film": "In at 2.10 Å (5 O), Zn at 2.11 Å (4 O), In at 2.17 Å (6 O), In at 2.20 Å (6 O)", "moved_from_there_Å": 0.21, "initial-state_shift_in_r²SCAN_eV": -0.06, "of_which_the_change_from_the_perfect_film_eV": -0.3, "shift_with_the_hole_eV": {"r²SCAN": -0.12, "LAK": -0.12, "HSE06": -0.12}}, {"line": "In 3d of atom 29", "is": "the nearest metal to an H on metal", "neighbours": "O at 2.18, 2.20, 2.22, 2.26 and 2.32 Å; H at 1.78 Å; nearest metal In at 3.08 Å", "from_the_defect_Å": 1.78, "in_the_perfect_film": "O at 2.17, 2.18, 2.19, 2.23, 2.25 and 2.33 Å; nearest metal In at 3.09 Å", "moved_from_there_Å": 0.17, "initial-state_shift_in_r²SCAN_eV": 0.33, "of_which_the_change_from_the_perfect_film_eV": -0.17, "shift_with_the_hole_eV": {"r²SCAN": 0.07, "LAK": 0.09, "HSE06": 0.07}}], "other_atoms_within_4_Å": {"columns": "the atom (and its neighbours), its distance from the defect in Å, its initial-state shift in r²SCAN, and the change in that from the perfect film, in eV", "rows": ["In 59 (5 O and 1 H, was 5 O) 2.27 0.24 0.03", "O 169 (In4) 2.46 -0.47 -0.21", "In 54 (6 O) 2.51 -0.10 -0.28", "O 150 (In4) 2.52 0.09 -0.14", "O 126 (In3Zn, was In4) 2.57 -0.18 -0.27", "O 160 (In4) 2.64 0.16 -0.19", "O 166 (In4) 2.81 0.35 -0.08", "O 130 (In2Zn2) 2.98 -0.45 -0.19", "In 22 (5 O) 3.12 0.15 -0.15", "In 38 (6 O) 3.13 -0.49 -0.03", "O 110 (In4) 3.43 0.58 0.22", "O 100 (In2Zn) 3.48 -0.74 -0.04", "In 57 (5 O) 3.63 0.43 0.09", "Zn 69 (4 O) 3.72 -0.23 -0.15", "O 132 (In3Zn) 3.85 0.69 0.16", "In 8 (6 O) 3.89 -0.05 -0.12", "O 103 (In3Zn) 3.90 0.27 -0.04", "In 14 (6 O) 3.97 -0.05 -0.10"]}, "initial-state_shifts_in_r²SCAN_of_the_cell's_102_O": {"mean_change_from_the_perfect_film_of_the_11_within_4_Å_eV": -0.1, "greatest_eV": {"here": 0.69, "at_the_same_sites_in_the_perfect_film": 0.65}, "number_over_+0.8_eV": {"here": 0, "at_the_same_sites_in_the_perfect_film": 0}}, "rough_addition_to_the_shifts_beside_the_defect_if_it_were_alone,_with_no_background_or_free_carriers,_as_a_point_charge_in_the_film's_calculated_static_permittivity_eV": -0.16, "mean_seconds_for_one_hole_on_16_vCPUs,_with_the_last_two_starting_from_r²SCAN's_orbitals": {"the start in PBEsol": 257, "r²SCAN": 381, "LAK": 542, "HSE06": 2376}, "run_times": ["r²SCAN ground state, with core levels and field gradients, in VASP, 2 runs (174 to 175 atoms): 501 to 717 s each on 16 vCPUs (AMD EPYC, Intel Xeon).", "single points with a core hole in r²SCAN, then LAK, then HSE06, in VASP, 2 runs (175 atoms): 3,537 to 3,579 s each on 16 vCPUs (AMD EPYC, Intel Xeon).", "LAK ground state, with core levels and field gradients, in VASP (175 atoms): 1,030 s on 16 vCPUs (AMD EPYC).", "HSE06 ground state, with core levels and field gradients, in VASP (175 atoms): 3,492 s on 16 vCPUs (AMD EPYC)."]}